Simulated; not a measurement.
{"formula": "ZnSeF", "space_group": "C2", "property": "refractive index and optical absorption", "method": {"name": "r²SCAN by independent particles, moved to HSE06's gap, without excitons, local fields, phonons or spin–orbit coupling", "program": "dft", "known_error": "In our tests on 54 crystals with direct gaps over 1.2 eV, it missed the refractive index measured below the gap by 3% on average, while Abbe numbers were about a quarter too high, and absorption near the edge was often only half the measured."}, "notes": ["Local fields, which are strong in a molecule or a molecular ion, would lower the index most along its bonds, and can halve the birefringence.", "The onsets share the error of HSE06's gap. In our tests on 150 semiconductors to which it gave 1 to 4 eV, HSE06 missed the measured gap by 0.3 eV on average, and was up to about 1 eV too narrow in ionic ones.", "Coordinates of k are in the reciprocal axes of the conventional cell.", "The remaining notes are on the crystal's structure and ground state.", "The gap in r²SCAN is typically 20 to 30% too narrow, by our tests."], "caution": "Some of these results are doubtful; see the notes after them.", "values": {"refractive_index_at_long_wavelengths": 1.99, "electronic_permittivity": 3.98, "refractive_index_at_589_nm": 2.1, "refractive_index_at_589_nm_by_polarisation": {"nearly perpendicular to the bc plane": 1.94, "along b": 1.96, "at 10° from c": 2.37}, "birefringence_at_long_wavelengths": 0.329, "birefringence_at_589_nm": 0.43, "abbe_number": null, "onset_of_direct_absorption_at_1_per_μm_eV": 2.76, "onset_above_band_gap_eV": 0.25, "onset_of_direct_absorption_at_10_per_μm_eV": 2.97, "direct_absorption_at_589_nm_per_μm": 0, "efficiency_of_an_ideal_solar_cell_0.5_μm_thick_by_direct_absorption_percent": 6.8}, "structure": {"cell": {"a": 8.45, "b": 6.36, "c": 5.956, "beta": 127.99}, "sites": [["Zn", "4c", 0.1335, 0, 0.3747], ["Se", "4c", 0.0276, 0.6367, 0.3248], ["F", "2a", 0, 0.1161, 0], ["F", "2b", 0, 0.1477, 0.5]], "relaxed_in": "r²SCAN", "starting_structure": "a calculated one from the Alexandria database"}, "ground_state": {"method": "r²SCAN", "program": "dft", "energy_above_hull_meV_per_atom": 117, "magnetic_order": "none"}, "notes_on_the_results": {"notes": ["Every transition is moved up by 0.77 eV, which makes the least direct gap 2.76 eV, as in HSE06. The band gap in HSE06 is 2.51 eV, and without phonons nothing is absorbed between the two.", "The transition across r²SCAN's least direct gap, at a point near k = (0.62, 0.03, −0.49), is weak: its Kane energy 2|p|²/m is 0.66 eV, as a mean over polarisations. The first transition at that point whose mean Kane energy is 1 eV or more lies 2.29 eV higher.", "Some polarisation reaches 1 per μm at 2.76 eV, and at 3.05 eV all of them do, a spread of 0.29 eV. The first polarisation lies at 25° from c and the last at 25° from a, 78° apart.", "Up to 10 eV, the mean ε₂, smoothed by 0.1 eV, has peaks of 1.4 at 3.1 eV, 5.4 at 6.8 eV and 5.5 at 7.6 eV.", "The mean index rises by 0.1197 from 656 to 486 nm, for an Abbe number of 9.2, which doesn't count, since with phonons the crystal would absorb some of that light across its indirect gap.", "Sunlight (AM1.5G) offers 6.0 mA/cm² above the band gap of 2.51 eV, of which a film 500 nm thick on a mirror, with no reflection at its front, absorbs 3.3 by direct transitions. With only the radiative loss of a perfect absorber with that gap, a film's efficiency would be 6.8%."]}, "run_times": {"this_property": ["HSE06 single point with band energies (6 atoms, 80 k-points, bands at 5 k-points): 18 s on 16 vCPUs (AMD EPYC).", "r²SCAN single point with independent-particle optics, 2 runs (6 atoms, 144 k-points): 15 s (1 k-point for the optics, 11 empty bands) and 4.9 min (25 empty bands, k·p interpolation between the k-points) on 4 vCPUs (AMD EPYC).", "Together these used 26 vCPU-minutes."]}}